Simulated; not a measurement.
{"material": "amorphous Ga₀.₉Ti₀.₁O₁.₁₃N₀.₂₈ on Ge", "family": "amorphous insulators on silicon, germanium and other cubic channels", "design": {"channel": "Ge", "host": "Ga", "guest": "Ti", "share": 0.1, "nitrogen": 0.2}, "what": "one periodic stack of amorphous Ga₀.₉Ti₀.₁O₁.₁₃N₀.₂₈ and Ge(001), with two interfaces", "formula": "Ga57Ti6Ge88N21O82", "method": "A stack is periodic, with two abrupt interfaces on Ge(001), and has no native oxide, interlayer, hydrogen or fixed charge. The insulator has just enough extra anions to take the electrons of the faces' cut bonds. The insulator was melted and quenched between the faces by the learned potential PET-MAD, with every mass set to 25 u, under restraints that keep the channel whole, its back bonds free of anions, the anions apart and the film unpolarised. Then r²SCAN relaxed it for up to about eight steps at one k-point, with the channel's inner planes held, and lined up the two sides by the potentials at their atoms. The insulator's edges are medians over 6 cells of the glass alone, which PET-MAD quenched and r²SCAN relaxed. They are from PBE0 with 1/ε∞ of exact exchange, in one snapshot of PET-MAD's zero-point and 300 K vibrations. The channel's edges are HSE06's at r²SCAN's lattice, with the valence edge raised as spin–orbit coupling raises r²SCAN's. The code is our DFT code, but for the channel's lattice and spin–orbit shift and the glass's ε∞, which are VASP's.", "check_against_measurements": {"summary": "This method failed its check, against internal photoemission from one group on 12 channels and photoemission from seven groups on silicon. Between channels, a change in the insulator's conduction edge over the channel's valence edge was 0.68 eV off (root mean square), where 0.5 was allowed and predicting no change gives 0.70. A change of insulator was 0.69 eV off for electrons, against 0.64, and 0.87 for holes, against 0.92. Without silica, both were about twice as far off as predicting no change. Against internal photoemission, the conduction edges of insulators other than silica lay 0.5 eV too low on silicon, on average, and 0.5 eV too high on germanium. Barriers for holes were 0.7 eV too high on average, and Al₂O₃'s and HfO₂'s on silicon 0.9 to 2.3 eV too high. Nine of the alloy channels weren't compared, SiGe among them. The channel's gap, which the barrier for electrons subtracts, is unchecked, as are the density, the permittivity and the bonds.", "properties": {}}, "caveats": ["The potential feels no long-range field, and it sets where the ions near the interface end up, and so the interface's dipole. Melting eight pairs again in r²SCAN moved their mean barriers by up to 0.7 eV, and the standard errors leave that out.", "A stack has a gap if r²SCAN gives it over 0.3 eV at its one k-point. The others are averaged in, and the mean is unsound if they are the majority.", "By our own rule, a cell is partly crystallised if its cations' strongest Bragg peak is over half a perfect crystal's. Glassy ones have 0.15 to 0.4 of it, and some lie between.", "The hybrid's gaps of these glasses can miss those of real films by about 2 eV either way. Silica's is 9.9 eV against a measured 8.9 (Afanas'ev and Stesmans, 2000)."], "this_stack": {"electron_barrier_ev": 0.283, "hole_barrier_ev": 3.061, "r2scan_gap_at_one_k_point_ev": 0.848}, "mean_of_all_stacks": {"electron_barrier_ev": 0.515, "hole_barrier_ev": 2.828, "percent_with_a_gap": 90.0}, "partly_crystallised": false, "strongest_bragg_peak_of_the_cations": 0.127, "mean_atom_of_the_channel_faces": {"bonds_to_insulator_anions": 2.062, "bonds_to_insulator_cations": 0.0, "bonds_along_the_face": 0.0, "share_with_under_four_bonds": 0.0}, "largest_force_left_ev_angstrom": 0.072, "quench_ps": 14.4, "structure_from_learned_potential": {"lattice_angstrom": [[11.361, 0.0, 0.0], [0.0, 11.361, 0.0], [0.0, 0.0, 33.465]], "sites_fractional": [["Ge", 0.9755, 0.9522, 0.428], ["Ge", 0.2658, 0.2658, 0.4284], ["Ge", 0.9494, 0.4582, 0.4326], ["Ge", 0.2984, 0.7984, 0.4211], ["Ge", 0.5236, 0.0253, 0.417], ["Ge", 0.7515, 0.2581, 0.4133], ["Ge", 0.489, 0.4885, 0.4282], ["Ge", 0.7601, 0.7581, 0.4138], ["Ge", 0.1187, 0.3779, 0.3891], ["Ge", 0.3745, 0.137, 0.3813], ["Ge", 0.1296, 0.8772, 0.3821], ["Ge", 0.3787, 0.6261, 0.3848], ["Ge", 0.623, 0.3898, 0.3784], ["Ge", 0.8846, 0.1151, 0.3838], ["Ge", 0.6365, 0.8877, 0.3757], ["Ge", 0.8828, 0.6145, 0.3819], ["Ge", 0.0054, 0.2499, 0.3425], ["Ge", 0.2514, 0.0057, 0.3399], ["Ge", 0.0065, 0.7465, 0.3404], ["Ge", 0.2459, 0.5018, 0.3431], ["Ge", 0.5014, 0.2556, 0.3388], ["Ge", 0.7613, 0.0086, 0.3366], ["Ge", 0.5022, 0.7519, 0.3402], ["Ge", 0.7534, 0.5061, 0.3377], ["Ge", 0.125, 0.125, 0.2971], ["Ge", 0.375, 0.375, 0.2971], ["Ge", 0.125, 0.625, 0.2971], ["Ge", 0.375, 0.875, 0.2971], ["Ge", 0.625, 0.125, 0.2971], ["Ge", 0.875, 0.375, 0.2971], ["Ge", 0.625, 0.625, 0.2971], ["Ge", 0.875, 0.875, 0.2971], ["Ge", 0.0, 0.0, 0.2546], ["Ge", 0.25, 0.25, 0.2546], ["Ge", 0.0, 0.5, 0.2546], ["Ge", 0.25, 0.75, 0.2546], ["Ge", 0.5, 0.0, 0.2546], ["Ge", 0.75, 0.25, 0.2546], ["Ge", 0.5, 0.5, 0.2546], ["Ge", 0.75, 0.75, 0.2546], ["Ge", 0.125, 0.375, 0.2122], ["Ge", 0.375, 0.125, 0.2122], ["Ge", 0.125, 0.875, 0.2122], ["Ge", 0.375, 0.625, 0.2122], ["Ge", 0.625, 0.375, 0.2122], ["Ge", 0.875, 0.125, 0.2122], ["Ge", 0.625, 0.875, 0.2122], ["Ge", 0.875, 0.625, 0.2122], ["Ge", 0.0, 0.25, 0.1697], ["Ge", 0.25, 0.0, 0.1697], ["Ge", 0.0, 0.75, 0.1697], ["Ge", 0.25, 0.5, 0.1697], ["Ge", 0.5, 0.25, 0.1697], ["Ge", 0.75, 0.0, 0.1697], ["Ge", 0.5, 0.75, 0.1697], ["Ge", 0.75, 0.5, 0.1697], ["Ge", 0.125, 0.125, 0.1273], ["Ge", 0.375, 0.375, 0.1273], ["Ge", 0.125, 0.625, 0.1273], ["Ge", 0.375, 0.875, 0.1273], ["Ge", 0.625, 0.125, 0.1273], ["Ge", 0.875, 0.375, 0.1273], ["Ge", 0.625, 0.625, 0.1273], ["Ge", 0.875, 0.875, 0.1273], ["Ge", 0.0059, 0.9989, 0.0851], ["Ge", 0.2534, 0.246, 0.083], ["Ge", 0.0085, 0.4953, 0.0803], ["Ge", 0.255, 0.7439, 0.0815], ["Ge", 0.508, 0.9968, 0.086], ["Ge", 0.7505, 0.2478, 0.0849], ["Ge", 0.5025, 0.503, 0.0821], ["Ge", 0.7585, 0.7376, 0.0823], ["Ge", 0.1342, 0.3638, 0.0357], ["Ge", 0.3925, 0.1256, 0.0436], ["Ge", 0.1337, 0.8808, 0.0414], ["Ge", 0.382, 0.6218, 0.0343], ["Ge", 0.6358, 0.3773, 0.0416], ["Ge", 0.8852, 0.1296, 0.0443], ["Ge", 0.6286, 0.8682, 0.0445], ["Ge", 0.8897, 0.6185, 0.0339], ["Ge", 0.9871, 0.2489, 0.9933], ["Ge", 0.2813, 0.9925, 0.0017], ["Ge", 0.0013, 0.7789, 0.9948], ["Ge", 0.2859, 0.4594, 0.9912], ["Ge", 0.4948, 0.2716, 0.9989], ["Ge", 0.7833, 0.9749, 0.0085], ["Ge", 0.4893, 0.7837, 0.9947], ["Ge", 0.7798, 0.4631, 0.9938], ["N", 0.7822, 0.8653, 0.8925], ["O", 0.1381, 0.2115, 0.8826], ["O", 0.8001, 0.3858, 0.5399], ["O", 0.4708, 0.182, 0.6829], ["O", 0.6256, 0.1808, 0.4338], ["O", 0.7768, 0.386, 0.8031], ["O", 0.5548, 0.8032, 0.7869], ["O", 0.666, 0.6645, 0.4398], ["O", 0.0837, 0.7845, 0.9497], ["O", 0.7461, 0.1551, 0.5074], ["O", 0.6279, 0.7978, 0.5961], ["Ga", 0.3976, 0.333, 0.6883], ["Ga", 0.4973, 0.1456, 0.8033], ["N", 0.3032, 0.8601, 0.7755], ["O", 0.4351, 0.0217, 0.831], ["Ga", 0.164, 0.6532, 0.8242], ["Ga", 0.1445, 0.1063, 0.9248], ["Ga", 0.2487, 0.2411, 0.762], ["Ga", 0.4572, 0.424, 0.831], ["Ga", 0.6168, 0.8647, 0.6857], ["Ga", 0.8505, 0.2714, 0.5009], ["O", 0.0059, 0.3921, 0.7599], ["Ga", 0.1414, 0.8659, 0.5028], ["O", 0.4563, 0.5726, 0.9101], ["O", 0.0061, 0.2696, 0.5262], ["Ga", 0.4026, 0.4186, 0.5047], ["O", 0.095, 0.3295, 0.5974], ["Ga", 0.4552, 0.3033, 0.9146], ["O", 0.9782, 0.5212, 0.4821], ["Ga", 0.7237, 0.5367, 0.8069], ["Ga", 0.2107, 0.2264, 0.613], ["O", 0.231, 0.9805, 0.8924], ["O", 0.9378, 0.6286, 0.903], ["Ga", 0.2755, 0.258, 0.8548], ["O", 0.6493, 0.1913, 0.8183], ["O", 0.4244, 0.8214, 0.8676], ["Ga", 0.2983, 0.9046, 0.6654], ["N", 0.4324, 0.6304, 0.7307], ["Ga", 0.9135, 0.8833, 0.7249], ["O", 0.7016, 0.5115, 0.9526], ["O", 0.8434, 0.3844, 0.8801], ["Ga", 0.2958, 0.0064, 0.5699], ["N", 0.2318, 0.7561, 0.6906], ["O", 0.4323, 0.9511, 0.5418], ["O", 0.3438, 0.3957, 0.8771], ["O", 0.7495, 0.6454, 0.5229], ["O", 0.8385, 0.6184, 0.8338], ["O", 0.4063, 0.4268, 0.5622], ["O", 0.6602, 0.0247, 0.6692], ["N", 0.5848, 0.2528, 0.5987], ["Ga", 0.1126, 0.5351, 0.5182], ["O", 0.1197, 0.155, 0.7383], ["O", 0.5174, 0.0315, 0.4712], ["Ga", 0.616, 0.5007, 0.9077], ["N", 0.1803, 0.9011, 0.5541], ["Ga", 0.544, 0.643, 0.7719], ["O", 0.3915, 0.6962, 0.5692], ["Ga", 0.5974, 0.1687, 0.4898], ["Ga", 0.8337, 0.9893, 0.8614], ["N", 0.5078, 0.5243, 0.4804], ["O", 0.2718, 0.3243, 0.6517], ["O", 0.8768, 0.8701, 0.9846], ["N", 0.1674, 0.2788, 0.8103], ["N", 0.586, 0.3601, 0.8777], ["Ga", 0.4381, 0.8952, 0.4879], ["O", 0.5506, 0.0016, 0.9089], ["O", 0.935, 0.7247, 0.711], ["N", 0.5715, 0.7682, 0.9493], ["O", 0.7461, 0.8872, 0.7266], ["O", 0.2551, 0.0934, 0.9634], ["O", 0.7534, 0.2306, 0.6683], ["Ga", 0.2381, 0.6326, 0.6537], ["O", 0.2179, 0.193, 0.4718], ["Ga", 0.4624, 0.0566, 0.7201], ["Ga", 0.8017, 0.7113, 0.8806], ["O", 0.0601, 0.8777, 0.7499], ["Ga", 0.7859, 0.0962, 0.6969], ["Ga", 0.3638, 0.7841, 0.7291], ["O", 0.4355, 0.8784, 0.4256], ["O", 0.5689, 0.2304, 0.9516], ["N", 0.3972, 0.3626, 0.9674], ["N", 0.6242, 0.5382, 0.598], ["O", 0.1059, 0.5288, 0.6607], ["N", 0.7993, 0.9536, 0.8053], ["Ga", 0.5165, 0.5811, 0.6821], ["Ga", 0.8853, 0.2971, 0.7752], ["N", 0.2878, 0.1827, 0.5645], ["O", 0.1451, 0.0327, 0.8103], ["N", 0.1592, 0.6157, 0.7673], ["Ti", 0.9625, 0.36, 0.5745], ["Ga", 0.9262, 0.5093, 0.8653], ["N", 0.268, 0.3827, 0.7271], ["O", 0.2163, 0.6402, 0.8781], ["O", 0.0137, 0.1528, 0.9536], ["Ga", 0.1016, 0.7255, 0.7293], ["O", 0.5275, 0.422, 0.684], ["Ga", 0.2323, 0.7492, 0.565], ["Ga", 0.4578, 0.555, 0.5915], ["Ga", 0.7152, 0.8344, 0.7808], ["O", 0.2823, 0.8382, 0.4736], ["O", 0.8679, 0.6567, 0.6209], ["N", 0.9969, 0.5215, 0.561], ["Ga", 0.6523, 0.1203, 0.925], ["O", 0.3746, 0.8843, 0.9795], ["Ga", 0.302, 0.53, 0.9054], ["Ga", 0.3997, 0.0069, 0.887], ["Ti", 0.0783, 0.1033, 0.6884], ["O", 0.4065, 0.2776, 0.8084], ["O", 0.0779, 0.7806, 0.8495], ["N", 0.6533, 0.6934, 0.6752], ["N", 0.4531, 0.9003, 0.6982], ["Ga", 0.3086, 0.535, 0.7537], ["O", 0.7133, 0.0184, 0.9628], ["O", 0.1279, 0.1119, 0.6381], ["O", 0.0456, 0.9611, 0.4743], ["Ga", 0.1425, 0.3834, 0.6849], ["Ti", 0.7063, 0.6713, 0.6165], ["Ga", 0.6873, 0.3839, 0.5914], ["Ga", 0.1218, 0.9343, 0.8548], ["O", 0.5769, 0.0757, 0.7588], ["Ga", 0.511, 0.7222, 0.8996], ["Ga", 0.0148, 0.5963, 0.6134], ["O", 0.5418, 0.7829, 0.508], ["Ga", 0.7915, 0.6343, 0.708], ["O", 0.9934, 0.0274, 0.8685], ["O", 0.2023, 0.9931, 0.6989], ["O", 0.8798, 0.3531, 0.9753], ["N", 0.8465, 0.341, 0.449], ["O", 0.7619, 0.1401, 0.8852], ["O", 0.0104, 0.287, 0.6803], ["O", 0.1576, 0.6881, 0.5177], ["O", 0.2237, 0.4161, 0.5101], ["Ga", 0.4473, 0.2613, 0.568], ["Ga", 0.8605, 0.356, 0.6709], ["O", 0.3066, 0.4955, 0.8074], ["Ga", 0.0823, 0.7054, 0.9037], ["O", 0.9013, 0.201, 0.8196], ["Ti", 0.1231, 0.4332, 0.7931], ["Ti", 0.7372, 0.2876, 0.8564], ["O", 0.0644, 0.5069, 0.8373], ["O", 0.6531, 0.6423, 0.8819], ["Ga", 0.1801, 0.2551, 0.521], ["Ga", 0.6038, 0.1812, 0.6482], ["O", 0.8635, 0.8482, 0.4403], ["Ga", 0.5053, 0.8173, 0.5626], ["O", 0.2114, 0.5209, 0.9495], ["O", 0.3495, 0.9427, 0.6172], ["O", 0.844, 0.3764, 0.6148], ["O", 0.3828, 0.1759, 0.8885], ["Ti", 0.1993, 0.982, 0.7608], ["Ga", 0.4261, 0.8681, 0.8145], ["Ga", 0.6172, 0.6456, 0.492], ["O", 0.3754, 0.3745, 0.444], ["O", 0.3914, 0.5853, 0.6425], ["O", 0.8212, 0.4804, 0.7006], ["O", 0.4847, 0.2655, 0.5126], ["Ga", 0.0502, 0.1648, 0.8368], ["O", 0.721, 0.6612, 0.7617], ["O", 0.1586, 0.6749, 0.6071], ["Ga", 0.8605, 0.5398, 0.5261], ["N", 0.5618, 0.5297, 0.8087], ["Ga", 0.6673, 0.8866, 0.9307], ["Ga", 0.7321, 0.0907, 0.7853], ["O", 0.8111, 0.1745, 0.7453], ["O", 0.9302, 0.0166, 0.6913], ["O", 0.3397, 0.1044, 0.755]]}, "structure_after_r2scan": {"lattice_angstrom": [[11.361, 0.0, 0.0], [0.0, 11.361, 0.0], [0.0, 0.0, 33.465]], "sites_fractional": [["Ge", 0.9695, 0.9543, 0.4277], ["Ge", 0.2568, 0.2669, 0.4289], ["Ge", 0.9377, 0.4583, 0.4335], ["Ge", 0.2884, 0.7978, 0.4219], ["Ge", 0.5128, 0.0208, 0.4187], ["Ge", 0.7426, 0.2563, 0.4146], ["Ge", 0.4804, 0.4878, 0.4294], ["Ge", 0.7566, 0.7582, 0.416], ["Ge", 0.1107, 0.3784, 0.3902], ["Ge", 0.369, 0.1371, 0.3827], ["Ge", 0.1233, 0.8781, 0.3821], ["Ge", 0.3737, 0.626, 0.3858], ["Ge", 0.6167, 0.3882, 0.3795], ["Ge", 0.876, 0.1151, 0.3847], ["Ge", 0.6318, 0.8866, 0.3779], ["Ge", 0.8735, 0.6135, 0.3825], ["Ge", 0.0006, 0.2478, 0.3426], ["Ge", 0.2495, 0.0046, 0.3398], ["Ge", 0.003, 0.7432, 0.3405], ["Ge", 0.2432, 0.5005, 0.343], ["Ge", 0.4983, 0.2532, 0.339], ["Ge", 0.7568, 0.0048, 0.337], ["Ge", 0.4998, 0.7513, 0.3407], ["Ge", 0.7482, 0.5024, 0.3376], ["Ge", 0.125, 0.125, 0.2971], ["Ge", 0.375, 0.375, 0.2971], ["Ge", 0.125, 0.625, 0.2971], ["Ge", 0.375, 0.875, 0.2971], ["Ge", 0.625, 0.125, 0.2971], ["Ge", 0.875, 0.375, 0.2971], ["Ge", 0.625, 0.625, 0.2971], ["Ge", 0.875, 0.875, 0.2971], ["Ge", 0.0, 0.0, 0.2546], ["Ge", 0.25, 0.25, 0.2546], ["Ge", 0.0, 0.5, 0.2546], ["Ge", 0.25, 0.75, 0.2546], ["Ge", 0.5, 0.0, 0.2546], ["Ge", 0.75, 0.25, 0.2546], ["Ge", 0.5, 0.5, 0.2546], ["Ge", 0.75, 0.75, 0.2546], ["Ge", 0.125, 0.375, 0.2122], ["Ge", 0.375, 0.125, 0.2122], ["Ge", 0.125, 0.875, 0.2122], ["Ge", 0.375, 0.625, 0.2122], ["Ge", 0.625, 0.375, 0.2122], ["Ge", 0.875, 0.125, 0.2122], ["Ge", 0.625, 0.875, 0.2122], ["Ge", 0.875, 0.625, 0.2122], ["Ge", 0.0, 0.25, 0.1697], ["Ge", 0.25, 0.0, 0.1697], ["Ge", 0.0, 0.75, 0.1697], ["Ge", 0.25, 0.5, 0.1697], ["Ge", 0.5, 0.25, 0.1697], ["Ge", 0.75, 0.0, 0.1697], ["Ge", 0.5, 0.75, 0.1697], ["Ge", 0.75, 0.5, 0.1697], ["Ge", 0.125, 0.125, 0.1273], ["Ge", 0.375, 0.375, 0.1273], ["Ge", 0.125, 0.625, 0.1273], ["Ge", 0.375, 0.875, 0.1273], ["Ge", 0.625, 0.125, 0.1273], ["Ge", 0.875, 0.375, 0.1273], ["Ge", 0.625, 0.625, 0.1273], ["Ge", 0.875, 0.875, 0.1273], ["Ge", 0.0023, 1.0, 0.0858], ["Ge", 0.2512, 0.2467, 0.0847], ["Ge", 0.0047, 0.4972, 0.0816], ["Ge", 0.2516, 0.7459, 0.0824], ["Ge", 0.5056, 0.9981, 0.0869], ["Ge", 0.748, 0.2488, 0.086], ["Ge", 0.5006, 0.504, 0.0834], ["Ge", 0.756, 0.7391, 0.0832], ["Ge", 0.1278, 0.3633, 0.0389], ["Ge", 0.3863, 0.1251, 0.0451], ["Ge", 0.1272, 0.8809, 0.0422], ["Ge", 0.3766, 0.6213, 0.0365], ["Ge", 0.6296, 0.3758, 0.0431], ["Ge", 0.8773, 0.1275, 0.0452], ["Ge", 0.6228, 0.8673, 0.0457], ["Ge", 0.8828, 0.6186, 0.0349], ["Ge", 0.9807, 0.2508, 0.9972], ["Ge", 0.2737, 0.9938, 0.004], ["Ge", 0.9913, 0.7797, 0.997], ["Ge", 0.2757, 0.4611, 0.9965], ["Ge", 0.4849, 0.272, 0.0021], ["Ge", 0.7725, 0.9754, 0.0093], ["Ge", 0.4806, 0.7815, 0.9982], ["Ge", 0.7714, 0.4635, 0.9964], ["N", 0.759, 0.8656, 0.8929], ["O", 0.1171, 0.2112, 0.8835], ["O", 0.7799, 0.389, 0.5416], ["O", 0.4448, 0.1859, 0.6865], ["O", 0.6158, 0.1831, 0.4364], ["O", 0.7374, 0.3806, 0.8053], ["O", 0.5251, 0.803, 0.7899], ["O", 0.6695, 0.6663, 0.4453], ["O", 0.0697, 0.7801, 0.9513], ["O", 0.7269, 0.1614, 0.5126], ["O", 0.6013, 0.7996, 0.6], ["Ga", 0.3687, 0.3351, 0.6914], ["Ga", 0.4635, 0.1478, 0.8059], ["N", 0.2752, 0.8595, 0.7784], ["O", 0.4055, 0.0223, 0.8341], ["Ga", 0.1585, 0.6397, 0.8269], ["Ga", 0.1382, 0.11, 0.9265], ["Ga", 0.2101, 0.2412, 0.7624], ["Ga", 0.4404, 0.426, 0.8374], ["Ga", 0.5862, 0.8662, 0.6869], ["Ga", 0.833, 0.2736, 0.5023], ["O", 0.9591, 0.3942, 0.7628], ["Ga", 0.1263, 0.8694, 0.5029], ["O", 0.4365, 0.5719, 0.9148], ["O", 0.9886, 0.272, 0.529], ["Ga", 0.3884, 0.4199, 0.5048], ["O", 0.0674, 0.3329, 0.6028], ["Ga", 0.4313, 0.3015, 0.9184], ["O", 0.9591, 0.5246, 0.4836], ["Ga", 0.6971, 0.5359, 0.8085], ["Ga", 0.184, 0.2256, 0.6144], ["O", 0.2074, 0.9804, 0.8941], ["O", 0.9154, 0.6311, 0.9039], ["Ga", 0.2504, 0.266, 0.8555], ["O", 0.6181, 0.1854, 0.8218], ["O", 0.4015, 0.8195, 0.8707], ["Ga", 0.2671, 0.9096, 0.6675], ["N", 0.4026, 0.632, 0.7336], ["Ga", 0.883, 0.8853, 0.7284], ["O", 0.6895, 0.5078, 0.9553], ["O", 0.8151, 0.3862, 0.881], ["Ga", 0.2745, 0.0101, 0.5708], ["N", 0.2023, 0.7594, 0.693], ["O", 0.4122, 0.9521, 0.5441], ["O", 0.3204, 0.3977, 0.8811], ["O", 0.7244, 0.643, 0.5311], ["O", 0.8133, 0.616, 0.835], ["O", 0.3856, 0.4294, 0.5629], ["O", 0.6296, 0.0267, 0.6711], ["N", 0.5579, 0.2572, 0.6014], ["Ga", 0.0927, 0.5366, 0.5192], ["O", 0.0833, 0.1559, 0.7405], ["O", 0.5051, 0.0312, 0.4734], ["Ga", 0.5971, 0.4999, 0.9118], ["N", 0.161, 0.9036, 0.5549], ["Ga", 0.5128, 0.6427, 0.775], ["O", 0.3691, 0.699, 0.5727], ["Ga", 0.5818, 0.1704, 0.4912], ["Ga", 0.8098, 0.9894, 0.8616], ["N", 0.4972, 0.5252, 0.482], ["O", 0.2449, 0.3201, 0.6546], ["O", 0.8679, 0.8718, 0.9867], ["N", 0.1385, 0.2872, 0.8111], ["N", 0.5614, 0.3605, 0.8816], ["Ga", 0.4227, 0.8961, 0.4894], ["O", 0.5267, 0.0027, 0.912], ["O", 0.9027, 0.7266, 0.7142], ["N", 0.5565, 0.7665, 0.9515], ["O", 0.7143, 0.888, 0.7285], ["O", 0.2542, 0.0887, 0.9633], ["O", 0.7252, 0.2331, 0.6711], ["Ga", 0.2114, 0.6378, 0.6553], ["O", 0.2071, 0.1961, 0.4728], ["Ga", 0.43, 0.0585, 0.722], ["Ga", 0.7787, 0.7114, 0.8814], ["O", 0.0311, 0.8765, 0.7527], ["Ga", 0.7559, 0.0964, 0.6984], ["Ga", 0.3344, 0.7856, 0.731], ["O", 0.4267, 0.8752, 0.4287], ["O", 0.5514, 0.2291, 0.9542], ["N", 0.3832, 0.3616, 0.9721], ["N", 0.5979, 0.5366, 0.6023], ["O", 0.0802, 0.5329, 0.6621], ["N", 0.7697, 0.9502, 0.8063], ["Ga", 0.4881, 0.5837, 0.6848], ["Ga", 0.845, 0.2911, 0.7774], ["N", 0.2635, 0.1862, 0.5662], ["O", 0.1226, 0.0365, 0.8118], ["N", 0.1264, 0.6102, 0.7681], ["Ti", 0.9409, 0.3616, 0.576], ["Ga", 0.902, 0.5098, 0.867], ["N", 0.2358, 0.3847, 0.7296], ["O", 0.1919, 0.6322, 0.8827], ["O", 0.0129, 0.1553, 0.9579], ["Ga", 0.0697, 0.7237, 0.7312], ["O", 0.4978, 0.4253, 0.6897], ["Ga", 0.2102, 0.7509, 0.5659], ["Ga", 0.4324, 0.5556, 0.5937], ["Ga", 0.685, 0.8301, 0.7821], ["O", 0.2679, 0.8372, 0.4748], ["O", 0.842, 0.6551, 0.6239], ["N", 0.977, 0.5239, 0.5627], ["Ga", 0.6321, 0.119, 0.9272], ["O", 0.3627, 0.8788, 0.9848], ["Ga", 0.2815, 0.5301, 0.9109], ["Ga", 0.3756, 0.0107, 0.8901], ["Ti", 0.0462, 0.1055, 0.69], ["O", 0.3812, 0.2843, 0.8139], ["O", 0.0672, 0.7782, 0.8505], ["N", 0.6241, 0.6949, 0.6771], ["N", 0.4225, 0.902, 0.7003], ["Ga", 0.2787, 0.5356, 0.7561], ["O", 0.6984, 0.0165, 0.9639], ["O", 0.0974, 0.1147, 0.64], ["O", 0.0367, 0.9698, 0.4746], ["Ga", 0.1152, 0.3859, 0.6845], ["Ti", 0.6809, 0.6709, 0.6177], ["Ga", 0.6652, 0.3847, 0.5915], ["Ga", 0.0987, 0.935, 0.8557], ["O", 0.5405, 0.0719, 0.7623], ["Ga", 0.4899, 0.721, 0.9025], ["Ga", 0.9905, 0.6009, 0.614], ["O", 0.5233, 0.7825, 0.5106], ["Ga", 0.7611, 0.6356, 0.709], ["O", 0.9686, 0.0263, 0.8682], ["O", 0.1722, 0.9975, 0.7019], ["O", 0.8745, 0.3552, 0.9792], ["N", 0.835, 0.3411, 0.4508], ["O", 0.7388, 0.14, 0.8868], ["O", 0.9821, 0.29, 0.6834], ["O", 0.1377, 0.6897, 0.5192], ["O", 0.2044, 0.4188, 0.5116], ["Ga", 0.4237, 0.2636, 0.569], ["Ga", 0.8332, 0.3584, 0.6721], ["O", 0.2834, 0.5204, 0.8121], ["Ga", 0.0602, 0.7083, 0.904], ["O", 0.8751, 0.2017, 0.822], ["Ti", 0.081, 0.4379, 0.7913], ["Ti", 0.7094, 0.2864, 0.8584], ["O", 0.0385, 0.5053, 0.8384], ["O", 0.6323, 0.6406, 0.8853], ["Ga", 0.1623, 0.2582, 0.5209], ["Ga", 0.5758, 0.1848, 0.6505], ["O", 0.8618, 0.8477, 0.4418], ["Ga", 0.4849, 0.8173, 0.5639], ["O", 0.1958, 0.5191, 0.9558], ["O", 0.3195, 0.9626, 0.6212], ["O", 0.82, 0.3757, 0.6161], ["O", 0.3551, 0.1784, 0.8918], ["Ti", 0.1701, 0.9791, 0.7628], ["Ga", 0.3975, 0.8682, 0.8178], ["Ga", 0.6034, 0.6476, 0.4945], ["O", 0.3639, 0.377, 0.4461], ["O", 0.3637, 0.5848, 0.645], ["O", 0.7899, 0.4819, 0.7018], ["O", 0.4663, 0.2656, 0.5144], ["Ga", 0.0257, 0.1678, 0.8379], ["O", 0.6905, 0.6603, 0.7635], ["O", 0.133, 0.6832, 0.609], ["Ga", 0.8414, 0.5427, 0.5272], ["N", 0.5356, 0.5342, 0.8129], ["Ga", 0.646, 0.8869, 0.9317], ["Ga", 0.6933, 0.0837, 0.7869], ["O", 0.7739, 0.1695, 0.748], ["O", 0.9003, 0.0172, 0.6943], ["O", 0.3092, 0.1094, 0.7577]]}, "definitions": "The barrier for holes is the channel's valence edge less the insulator's, and that for electrons is the insulator's conduction edge less the channel's. By our own rule, the glass's valence edge passes over one filled level for every 20 anions, which in oxides usually puts it 0.2 to 0.7 eV under the highest, and with nitrogen can put it further. Its conduction edge passes over up to as many empty levels that are spread over fewer than ten atoms.", "run_times": ["r²SCAN and HSE06 on the channel's crystal in our DFT code (8 atoms): 44 s on 16 vCPUs (Intel Xeon).", "melt, quench and vibrations of the glass with PET-MAD, 6 runs (123 atoms): 1,016 to 3,246 s each on 4 vCPUs (AMD EPYC, Intel Xeon).", "r²SCAN relaxation of the glass in our DFT code, 6 runs (123 atoms): 162 to 761 s each on 16 vCPUs (AMD EPYC, Intel Xeon).", "levels of the glass in our DFT code, once with HSE06 and twice with dielectric-dependent PBE0, 6 runs (123 atoms): 412 to 1,396 s each on 16 vCPUs (AMD EPYC, Intel Xeon).", "melt and quench of the insulator on the channel with PET-MAD, 10 runs (254 atoms): 1,051 to 1,537 s each on 16 vCPUs (AMD EPYC).", "r²SCAN relaxation of the stack in our DFT code, 10 runs (254 atoms): 310 to 582 s each on 16 vCPUs (AMD EPYC, Intel Xeon)."]}